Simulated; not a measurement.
{"formula": "GeAsSe", "space_group": "Pnna", "property": "orbital make-up of the electronic states", "method": {"name": "r²SCAN+rVV10, with Löwdin's projections of the states", "program": "our DFT code", "known_error": "In our tests on 61 crystals, our DFT code and VASP agreed within 0.05 eV on a centre and 1 point on a share nine times in ten, but another choice of orbitals often changes a share by 10 to 60% of itself, and typically moves a centre by 0.1 eV, or by 0.3 for an early metal's d and 0.7 for a metal's p."}, "notes": ["Our DFT code projects the states on free atoms' orbitals, made orthogonal by Löwdin's method, and our own script averages over energy, so counts and shares are approximate.", "A shell's centre is the mean energy of the middle 80% of its filled states, over all its element's atoms, and its marks are the means around their 10% and 90% points. Its count includes its share of the bonds, so a formally empty shell has one too.", "Energies are from the valence-band top, and states are counted down to −17 eV. A shell may have gaps between its marks, so its centre is a mean and needn't be a level. Weight in a distant band can pull a mark far out, and the centre too.", "The shares of the highest filled and the lowest empty state are means over any states that are degenerate with them. Those within 0.3 eV can differ, since a flatter band nearby can outweigh that state.", "The rest of the states lies in shells that aren't named, such as most elements' outer s, or in no orbital, as between the atoms.", "These states are calculated without spin–orbit coupling, which would split Se 4p.", "The remaining notes are on the crystal's structure and ground state.", "The gap in r²SCAN+rVV10 is typically 20 to 30% too narrow, by our tests."], "structure": {"cell": {"a": 5.085, "b": 10.188, "c": 11.907}, "sites": [["Ge", "4c", 0.25, 0, 0.2343], ["Ge", "4d", 0.7052, 0.25, 0.25], ["As", "8e", 0.0785, 0.5855, 0.8688], ["Se", "8e", 0.0716, 0.6566, 0.39]], "relaxed_in": "r²SCAN+rVV10", "starting_structure": "a measured one from the Crystallography Open Database"}, "values": {"filled_shells": {"Ge 4s": {"electrons_per_atom": 1.3, "centre_eV": -8.87, "lower_mark_eV": -13.8, "upper_mark_eV": -5.0}, "Ge 4p": {"electrons_per_atom": 2.4, "centre_eV": null, "lower_mark_eV": null, "upper_mark_eV": -1.3}, "As 4s": {"electrons_per_atom": 1.7, "centre_eV": -9.92, "lower_mark_eV": -12.4, "upper_mark_eV": -3.5}, "As 4p": {"electrons_per_atom": 3.3, "centre_eV": -2.54, "lower_mark_eV": null, "upper_mark_eV": -0.5}, "Se 4p": {"electrons_per_atom": 4.4, "centre_eV": -2.25, "lower_mark_eV": -5.7, "upper_mark_eV": -0.4}}, "shares_within_0.3_eV_of_the_valence_band_top_percent": {"Se 4p": 59, "As 4p": 32, "Ge 4p": 4, "As 4s": 3, "Ge 4s": 1, "the rest": 1}, "shares_within_0.3_eV_of_the_conduction_band_bottom_percent": {"As 4p": 31, "Ge 4s": 27, "Se 4p": 20, "Ge 4p": 11, "As 4s": 4, "the rest": 7}, "shares_of_the_highest_filled_state_percent": {"As 4p": 43, "Se 4p": 41, "Ge 4p": 10, "As 4s": 4, "the rest": 1}, "shares_of_the_lowest_empty_state_percent": {"As 4p": 34, "Ge 4s": 30, "Se 4p": 18, "Ge 4p": 7, "As 4s": 5, "the rest": 6}}, "ground_state": {"method": "r²SCAN+rVV10", "program": "our DFT code", "energy_above_hull_meV_per_atom": 0, "magnetic_order": "none"}, "notes_on_the_results": {"notes": ["Part of Ge 4p lies far down, among the s bands, which pull its lower mark down to −12.4 eV, and can pull its centre too, which comes out at −4.55 eV, so neither is given as a value.", "Part of As 4p lies far down, among the s bands, which pull its lower mark down to −7.3 eV, so that isn't given as a value."]}, "run_times": {"this_property": ["Our DFT code, r²SCAN+rVV10 single point with density of states (24 atoms, 45 k-points, 330-point k-mesh for the density of states): 68 s on 16 vCPUs (AMD EPYC)."]}}